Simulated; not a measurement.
{"formula": "La3P2Te", "space_group": "Immm", "property": "plasma frequency and Fermi velocity", "method": {"name": "r²SCAN+rVV10", "program": "The DFT code and BoltzTraP2 26.3.1", "known_error": "In our tests on 28 metals, its plasma frequencies missed the measured ones by 13% in the median and were mostly too high, most of all in the magnets Fe and FeSn, at 1.7 and 2.6 times the measured."}, "notes": ["BoltzTraP2 interpolated the bands from 192 irreducible k-points. The sums over the Fermi surface are at 300 K, without spin–orbit coupling. The plasma frequency is Drude's, unscreened. All electrons are taken to have one mean free path λ, which isn't calculated. Correlations that make electrons heavier are left out."], "structure": {"cell": {"a": 4.329, "b": 6.216, "c": 13.183}, "sites": [["La", "2a", 0, 0, 0], ["La", "4i", 0, 0, 0.3164], ["P", "4j", 0.5, 0, 0.1634], ["Te", "2d", 0.5, 0, 0.5]], "relaxed_in": "r²SCAN+rVV10", "starting_structure": "a guess, made by putting other elements into a known structure and scaling its cell"}, "values": {"plasma_frequency_eV": 3.46, "rms_fermi_velocity_1e5_m_per_s": 6.52, "resistivity_times_mean_free_path_1e-16_ohm_m2": 27.3, "lowest_plasma_frequency_eV": 3.21, "highest_plasma_frequency_eV": 3.64, "resistivity_times_mean_free_path_along_best_axis_1e-16_ohm_m2": 25.4, "resistivity_times_mean_free_path_along_worst_axis_1e-16_ohm_m2": 31.3}, "ground_state": {"method": "r²SCAN+rVV10", "program": "dft", "energy_above_hull_meV_per_atom": 40, "magnetic_order": "none"}, "notes_on_the_results": {"notes": ["The plasma frequency is 3.64 eV along b, 3.53 along c and 3.21 along a, with a root mean square of 3.46. On their own k-mesh, these sums have 0.32 states per eV and atom at the Fermi level.", "The resistivity times λ is 25.4 × 10⁻¹⁶ Ω m² along b, 26.1 along c and 31.3 along a, with a harmonic mean of 27.3.", "The remaining notes are on the crystal's structure and ground state.", "The crystal lies 40 meV per atom above another structure of this formula, one from OQMD in space group P-3m1."]}, "run_times": {"this_property": ["r²SCAN+rVV10 single point with band energies (6 atoms, 243 k-points, bands at 77 k-points): 31 s on 4 vCPUs (Intel Xeon).", "r²SCAN+rVV10 single point with band energies, 2 runs (6 atoms, 243 k-points): 6 s (bands at 192 k-points) and 8 s (bands at 320 k-points) on 16 vCPUs (AMD EPYC).", "BoltzTraP2, band interpolation and Boltzmann transport, 2 runs (6 atoms, 3 bands): 5 s (77 irreducible k-points) and 6 s (192 irreducible k-points) on 4 vCPUs (AMD EPYC).", "Together these used 6.5 vCPU-minutes."]}}